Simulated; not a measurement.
{"formula": "BaBiF6", "space_group": "P4_2/mcm", "property": "orbital make-up of the electronic states", "method": {"name": "r²SCAN, with Löwdin's projections of the states", "program": "our DFT code", "known_error": "In our tests on 61 crystals, our DFT code and VASP agreed within 0.05 eV on a centre and 1 point on a share nine times in ten, but another choice of orbitals often changes a share by 10 to 60% of itself, and typically moves a centre by 0.1 eV, or by 0.3 for an early metal's d and 0.7 for a metal's p."}, "notes": ["Our DFT code projects the states on free atoms' orbitals, made orthogonal by Löwdin's method, and our own script averages over energy, so counts and shares are approximate.", "A shell's centre is the mean energy of the middle 80% of its filled states, over all its element's atoms, and its marks are the means around their 10% and 90% points. Its count includes its share of the bonds, so a formally empty shell has one too.", "What a shell has below the lowest energy that is counted, as in the 2s bands of N, O and F, is left out, so its count can be short.", "Energies are from the valence-band top, and states are counted down to −12 eV, or −17 for Ba 5p and Bi 6s. A shell may have gaps between its marks, so its centre is a mean and needn't be a level. Weight in a distant band can pull a mark far out, and the centre too.", "The shares of the highest filled and the lowest empty state are means over any states that are degenerate with them. Those within 0.3 eV can differ, since a flatter band nearby can outweigh that state.", "The rest of the states lies in shells that aren't named, such as most elements' outer s, or in no orbital, as between the atoms. Most metals' empty p shells aren't projected on, so their neighbours' counts and shares take in part of that weight.", "The empty d shell of Ba is projected on for the shares, and not for the counts.", "The d shell of Ba is wide enough to take in part of the neighbours' states, so its weight in the filled states can be too high.", "These states are calculated without spin–orbit coupling, which would split Ba 5p and Bi 6p.", "The remaining notes are on the crystal's structure and ground state.", "r²SCAN can choose the wrong magnetic order, or give one to a crystal that really has none."], "caution": "The crystal's structure or ground state is in some doubt; see the notes after the results.", "structure": {"cell": {"a": 5.584, "c": 9.257}, "sites": [["Ba", "2b", 0, 0, 0.25], ["Bi", "2c", 0.5, 0.5, 0], ["F", "4i", 0.2241, 0.2241, 0], ["F", "8o", 0.3021, 0.3021, 0.3449]], "relaxed_in": "r²SCAN", "starting_structure": "a calculated one from the Open Quantum Materials Database"}, "values": {"filled_shells": {"Ba 5p": {"electrons_per_atom": 5.9, "centre_eV": -10.25, "lower_mark_eV": -10.5, "upper_mark_eV": -8.5}, "Bi 6s": {"electrons_per_atom": 1.5, "centre_eV": -7.78, "lower_mark_eV": -10.3, "upper_mark_eV": 0.0}, "Bi 6p": {"electrons_per_atom": 0.9, "centre_eV": -4.76, "lower_mark_eV": -5.1, "upper_mark_eV": -4.1}, "F 2p": {"electrons_per_atom": 5.7, "centre_eV": -3.16, "lower_mark_eV": -5.0, "upper_mark_eV": -2.4}}, "shares_within_0.3_eV_of_the_valence_band_top_percent": {"F 2p": 61, "Bi 6s": 32, "Ba 5d": 3, "the rest": 4}, "shares_within_0.3_eV_of_the_conduction_band_bottom_percent": {"F 2p": 61, "Bi 6s": 32, "Ba 5d": 3, "the rest": 5}, "shares_of_the_highest_filled_state_percent": {"F 2p": 61, "Bi 6s": 33, "Ba 5d": 3, "the rest": 3}, "shares_of_the_lowest_empty_state_percent": {"F 2p": 60, "Bi 6s": 30, "the rest": 10}}, "ground_state": {"method": "r²SCAN", "program": "our DFT code", "energy_above_hull_meV_per_atom": 104, "magnetic_order": "antiferromagnetic"}, "notes_on_the_results": {"notes": ["The highest energy at which Ba 5p holds most of the states is −10.15 eV, and the next band begins 0.55 eV above that.", "The remaining notes are on the crystal's structure and ground state.", "Learned potentials relaxed some other structures of this formula and put them higher, and DFT didn't calculate them, so one may still be lower.", "Each spin is spread over several atoms or lies between them. The spin density's absolute value adds up to 1.06 μB per formula unit, and the moments within atomic spheres, without their signs, to 0.82. The state that counts as parallel spins has a net moment of 1.00 μB per formula unit.", "The ground state's band edges weren't searched for again with spin–orbit coupling, so its gap with that may be too wide.", "Where a spin is spread over several atoms, as here, the gap in r²SCAN was typically about half of HSE06's in our tests.", "By the formula's charges, its Bi has a partly filled s shell, so in the real crystal those ions may split into two valences, and have no moments. In our tests the lowest forms of BaBiO₃, SrBiO₃ and BiO₂ had two Bi sites and no moments."]}, "run_times": {"this_property": ["Our DFT code, r²SCAN single point with density of states, 2 runs (32 atoms, 72 k-points, 300-point k-mesh for the density of states, spin-polarised): 96 s to 3.1 min each on 16 vCPUs (Intel Xeon).", "Of these, the runs added for the analysis of the shells (methods run: r²SCAN) used 49 vCPU-minutes.", "Of these, the runs added for the analysis of the band edges (methods run: r²SCAN) used 26 vCPU-minutes.", "A calculation may also rest on runs that weren't added for it."]}}